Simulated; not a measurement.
{"formula": "MgSnAsP", "space_group": "I2_12_12_1", "property": "spin–orbit splittings at the band edges", "method": {"name": "r²SCAN with spin–orbit coupling", "program": "dft", "known_error": "In our tests on 11 semiconductors with no atom heavier than tellurium, r²SCAN's split-off energies were typically 5% under the measured ones (in Carrier and Wei, arXiv:cond-mat/0403409), while its gaps are usually too narrow, and its spin splittings have had only one test against measurement (Sakano et al., arXiv:1205.3005)."}, "notes": ["The bands, and so the gap, were made self-consistent with spin–orbit coupling, with no atom moved.", "The remaining notes are on the crystal's structure and ground state.", "The gap in r²SCAN+rVV10 is typically 20 to 30% too narrow, by our tests."], "structure": {"cell": {"a": 5.931, "b": 6.012, "c": 11.677}, "sites": [["Mg", "4c", 0, 0.25, 0.1169], ["Sn", "4c", 0, 0.25, 0.6236], ["As", "4a", 0.7562, 0, 0.25], ["P", "4b", 0.25, 0.9916, 0]], "relaxed_in": "r²SCAN+rVV10", "starting_structure": "a calculated one from the Open Quantum Materials Database"}, "values": {"r²SCAN_gap_without_the_coupling_eV": 1.42, "r²SCAN_gap_with_the_coupling_eV": 1.38, "valence_top_at": "Γ", "conduction_bottom_at": "Γ", "valence_split_off_energy_eV": 0.19, "valence_spin_splitting_meV": 1, "valence_spin_splitting_coefficient_α_eV_Å": 0.09, "conduction_spin_splitting_meV": 0, "conduction_spin_splitting_coefficient_α_eV_Å": "under 0.05"}, "ground_state": {"method": "r²SCAN+rVV10", "program": "dft", "energy_above_hull_meV_per_atom": 3, "magnetic_order": "none"}, "notes_on_the_results": {"notes": ["Without the coupling, the valence edge at Γ has three levels within 76 meV. With it, the second pair of levels there lies 45 meV lower than the first, and the third 225 meV lower. That fits one threefold level which the crystal field has split, with a split-off energy of 195 meV, though the levels' orbitals weren't examined.", "Without the coupling, the conduction edge isn't a threefold level that lies clear of the other bands, so it gets no split-off energy.", "Spins at the valence edge: the band's two branches lie within 1 meV of each other. Near Γ they part by 2αk, with a linear coefficient α of 0.09 eV Å along [0 1 0] and next to nothing across it. The spins keep mostly to one axis, along [0 1 0]. Their component along it makes up 91% of their squared length, with each direction of k weighted by its splitting squared. But the spin–orbit field that splits the branches keeps less to one axis than the spins do, since they follow it more fully along some axes than along others. The field's share, which is the largest α² over the sum of α² along α's three principal axes, is 87%, and counts as the overall share.", "Spins at the conduction edge: the band's two branches lie within 1 meV of each other. Near Γ they have no splitting that is linear in k, or one with a coefficient under 0.05 eV Å."]}, "run_times": {"this_property": ["r²SCAN single point, 2 runs (8 atoms): 4 s (48 k-points) and 23 s (200 k-points) on 4 vCPUs (AMD EPYC).", "r²SCAN single point with band energies, 2 runs (8 atoms, 48 k-points): 9 s (bands at 19 k-points) and 26 s (bands at 76 k-points) on 4 vCPUs (AMD EPYC).", "r²SCAN+SOC single point with band energies (8 atoms, 48 k-points, with a search for the band edges): 65 s on 16 vCPUs (AMD EPYC).", "Together these used 21 vCPU-minutes."]}}